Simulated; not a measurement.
{"formula": "CdZnSn2As4", "space_group": "I-4", "property": "orbital make-up of the electronic states", "method": {"name": "r²SCAN+rVV10, with Löwdin's projections of the states", "program": "our DFT code", "known_error": "In our tests on 61 crystals, our DFT code and VASP agreed within 0.05 eV on a centre and 1 point on a share nine times in ten, but another choice of orbitals often changes a share by 10 to 60% of itself, and typically moves a centre by 0.1 eV, or by 0.3 for an early metal's d and 0.7 for a metal's p."}, "notes": ["Our DFT code projects the states on free atoms' orbitals, made orthogonal by Löwdin's method, and our own script averages over energy, so counts and shares are approximate.", "A shell's centre is the mean energy of the middle 80% of its filled states, over all its element's atoms, and its marks are the means around their 10% and 90% points. Its count includes its share of the bonds, so a formally empty shell has one too.", "In our tests against measurement (in arXiv:1505.05245 and arXiv:2007.11150), r²SCAN put the d states of Zn and Cd 1.6 to 3.2 eV too high.", "Energies are from the valence-band top, and states are counted down to −17 eV. A shell may have gaps between its marks, so its centre is a mean and needn't be a level. Weight in a distant band can pull a mark far out, and the centre too.", "The shares of the highest filled and the lowest empty state are means over any states that are degenerate with them. Those within 0.3 eV can differ, since a flatter band nearby can outweigh that state.", "The rest of the states lies in shells that aren't named, such as most elements' outer s, or in no orbital, as between the atoms. Most metals' empty p shells aren't projected on, so their neighbours' counts and shares take in part of that weight.", "These states are calculated without spin–orbit coupling, which would split Sn 5p.", "The remaining notes are on the crystal's structure and ground state.", "The ground state's two gaps alone don't show whether spin–orbit coupling has inverted the bands."], "caution": "Some of these results are doubtful; see the notes after them.", "structure": {"cell": {"a": 5.968, "c": 11.878}, "sites": [["Cd", "2a", 0, 0, 0], ["Zn", "2c", 0, 0.5, 0.25], ["Sn", "2b", 0, 0, 0.5], ["Sn", "2d", 0, 0.5, 0.75], ["As", "8g", 0.2377, 0.2601, 0.3698]], "relaxed_in": "r²SCAN+rVV10", "starting_structure": "a calculated one from the Open Quantum Materials Database"}, "values": {"filled_shells": {"Cd 4d": {"electrons_per_atom": 10.0, "centre_eV": -8.49, "lower_mark_eV": -8.7, "upper_mark_eV": -8.2}, "Zn 3d": {"electrons_per_atom": 10.0, "centre_eV": -6.99, "lower_mark_eV": -7.3, "upper_mark_eV": -6.6}, "Sn 5s": {"electrons_per_atom": 1.3, "centre_eV": -8.08, "lower_mark_eV": -12.1, "upper_mark_eV": -5.1}, "Sn 5p": {"electrons_per_atom": 2.2, "centre_eV": null, "lower_mark_eV": null, "upper_mark_eV": -1.7}, "As 4s": {"electrons_per_atom": 1.7, "centre_eV": -10.84, "lower_mark_eV": -12.2, "upper_mark_eV": -5.3}, "As 4p": {"electrons_per_atom": 4.0, "centre_eV": -2.7, "lower_mark_eV": -6.3, "upper_mark_eV": -0.8}}, "shares_within_0.3_eV_of_the_valence_band_top_percent": {"As 4p": 87, "Sn 5p": 4, "Cd 4d": 2, "Zn 3d": 1, "As 4s": 1, "the rest": 4}, "shares_within_0.3_eV_of_the_conduction_band_bottom_percent": {"As 4s": 26, "As 4p": 26, "Sn 5s": 23, "Sn 5p": 1, "the rest": 25}, "shares_of_the_highest_filled_state_percent": {"As 4p": 89, "Sn 5p": 3, "Cd 4d": 2, "Zn 3d": 2, "As 4s": 1, "the rest": 4}, "shares_of_the_lowest_empty_state_percent": {"As 4s": 31, "Sn 5s": 26, "As 4p": 15, "the rest": 28}}, "ground_state": {"method": "r²SCAN+rVV10", "program": "our DFT code", "energy_above_hull_meV_per_atom": 6, "magnetic_order": "none"}, "notes_on_the_results": {"notes": ["Part of Sn 5p lies far down, among the s bands, which pull its lower mark down to −11.3 eV, and can pull its centre too, which comes out at −4.45 eV, so neither is given as a value.", "At the conduction-band bottom the band is so light that few k-points lie near it, so the shares within 0.3 eV of it may be off by 10 points.", "The remaining notes are on the crystal's structure and ground state.", "In r²SCAN+rVV10, a gap as narrow as this crystal's is often half the real one, or less."]}, "run_times": {"this_property": ["Our DFT code, r²SCAN+rVV10 single point with density of states (8 atoms, 6×6×6 k-mesh, 11×11×11 k-mesh for the density of states): 56 s on 16 vCPUs (Intel Xeon)."]}}